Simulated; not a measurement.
{"formula": "BaCO3", "space_group": "Pnma", "property": "point defect", "of": {"defect": "N on O's site", "site": ["O", "4c", 0.0892, 0.25, 0.6001]}, "method": {"name": "HSE06 supercell at one k-point, with the atoms held where r²SCAN left them after a search in PBEsol, and corrected for its size", "program": "VASP 6.6.1, with our DFT code for the band gap and the permittivities, and pydefect 0.10.1 for the correction", "known_error": "Only two deep acceptors' levels were checked, which were 0.06 and 0.13 eV deeper than measured."}, "notes": ["Only the nearest neighbours are listed, so longer bonds may be left out.", "The remaining notes are on the crystal's structure and ground state.", "The gap in r²SCAN is typically 20 to 30% too narrow, by our tests."], "caution": "Some of these results are doubtful; see the notes after them.", "values": {"host_band_gap_eV": 6.27, "stable_charges": [0, -1], "further_charges_may_be_stable": true, "transition_levels": [{"charges": "0/-1", "above_valence_band_eV": 3.11, "below_conduction_band_eV": 3.16}]}, "structure": {"cell": {"a": 6.396, "b": 5.332, "c": 8.948}, "sites": [["Ba", "4c", 0.2458, 0.25, 0.0838], ["C", "4c", 0.0823, 0.25, 0.7441], ["O", "4c", 0.0892, 0.25, 0.6001], ["O", "8d", 0.0825, 0.0406, 0.8163]], "relaxed_in": "r²SCAN", "starting_structure": "a measured one from the Crystallography Open Database"}, "ground_state": {"method": "r²SCAN", "program": "our DFT code", "energy_above_hull_meV_per_atom": 0, "magnetic_order": "none"}, "notes_on_the_results": {"notes": ["Charges from +1 to −1 were calculated, in a supercell of 80 atoms whose images lie 11.0 Å apart. There, at one mean-value k-point, away from Γ, VASP relaxed ten defect structures with PBEsol, and then, with r²SCAN, the best at each charge that the defect held. A relaxation stops, often at its first step in the second functional, once it is predicted to gain under 4 meV more in the first or 8 meV in the second, and that gain is counted. One that runs out of steps may have up to 50 meV left. The size correction (after Kumagai and Oba) uses a static permittivity of 6.9 to 7.8 by axis. Of two sites it is on the one that is lowest at a charge of −1, by 0.00 eV in PBEsol. Its other charges were started only there, and on another site its levels may differ.", "VASP then ran HSE06 on three of the defect's structures and on the perfect cell, with the atoms held. Those are the states that were stable in r²SCAN or might become so, and the hybrid hasn't tested any other charge. The valence-band top is the perfect cell's highest level, moved by r²SCAN's step from its k-point to the true top, and the gap of 6.3 eV is HSE06's by our DFT code.", "The study in r²SCAN has these doubts. At a charge of +1, but for the move of the valence-band top to HSE06's, holes are bound hardly more deeply than in the perfect crystal, if at all, and may lie on the host. So that charge isn't counted. Whether a charge more positive than 0 is stable isn't known, since that turns on an energy that this method can't give. The hybrid ran only on its structures, so a level beside a charge of +1 isn't settled here either.", "As the Fermi level rises through the gap, the defect's charge goes from 0 to −1. (0/−1) lies 3.11 eV above the valence-band top and 3.16 eV below the conduction-band bottom. No positive state was found to be stable in the gap (though the crossing (+1/0) lies only 0.29 eV inside the valence band).", "Counting from the valence-band top, the study from r²SCAN's energies, in the same gap, has (+1/0) at 0.31 eV; (0/−1) at 3.14 eV. Not all of that study's levels are settled.", "At a charge of −1, it has 1 C at 1.29 Å, where O had 1 C at 1.29 Å. At a charge of 0, with one unpaired electron and 76% of the atoms' spin on one N, it has 1 C at 1.31 Å, where O had 1 C at 1.29 Å.", "At a charge of +1, HSE06 leaves a force of 1.3 eV/Å, net of any in the perfect cell, on an atom of a localised state that misses being stable by 0.29 eV, so that state might gain up to some tenths of an eV by relaxing.", "HSE06 often makes so wide a gap too narrow, by a few tenths of an eV or, in the widest, by over 2 eV, so levels may lie further from one edge or both than is given, and one just inside the true gap may be missed."]}, "run_times": {"this_property": ["Our DFT code, r²SCAN single point (20 atoms, 36 k-points): 11 s on 4 vCPUs (AMD EPYC).", "Our DFT code, HSE06 single point (20 atoms, 24 k-points): 39 s on 16 vCPUs (AMD EPYC).", "Our DFT code, r²SCAN single point with band energies (20 atoms, 90 k-points, bands at 4 k-points): 13 s on 4 vCPUs (AMD EPYC).", "Our DFT code, r²SCAN DFPT Γ-point phonons, permittivity and Born charges with their ground state (20 atoms, 36 k-points, further k-points of its own for the field's response): 31 s on 16 vCPUs (AMD EPYC).", "pydefect, finite-size charge corrections, 11 runs: 2 to 3 s each on 4 vCPUs, summing to 24 s.", "Its runs, timed or not, include those on the perfect crystal, and the semilocal search for the defect's structures."]}}